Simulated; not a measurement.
{"formula": "AuInTe2", "space_group": "I-42m", "property": "phonon spectrum", "method": {"name": "harmonic phonons by finite displacements in r²SCAN+rVV10", "program": "The DFT code for the forces and phonopy 4.13 for the interpolation, with our own scripts for the force constants and sums", "known_error": "In our tests of r²SCAN on insulators without moments, the highest optical frequency at Γ, without any longitudinal shift, was typically 1.3% from the measured one (91 crystals) and the entropy at 298 K 1.2% (62), with nine in ten within about 6 and 4%, but one soft polar mode was 30% too low."}, "notes": ["The force constants are from frozen waves at 4 distinct wavevectors, on a superlattice that is at least 12 Å across.", "The LO–TO splitting is from Born charges and ε∞ found by perturbation theory with r²SCAN.", "The optical frequencies at Γ are without the shift of the longitudinal modes.", "The sums over the modes are given whether or not the crystal survives to each temperature, and leave out anharmonicity and thermal expansion.", "An instability between the calculated wavevectors could be missed, as could a weak one to a uniform strain.", "The Debye temperature is that of a Debye spectrum with the same mean frequency, and can lie far from the usual one, which rests on the sound waves.", "The dispersion's lines are in the reciprocal axes of the conventional cell, and run from Γ up to the wave that doubles the primitive cell. A point with * is interpolated, which is least sure for the lowest branches, and can make a real mode imaginary. At ζ = 0 the longitudinal modes have their shift for that direction.", "Wavevectors q are in the reciprocal axes of the conventional cell.", "The values leave out spin–orbit coupling.", "The remaining notes are on the crystal's structure and ground state.", "The gap in r²SCAN+rVV10 is typically 20 to 30% too narrow, by our tests."], "values": {"has_imaginary_modes": false, "highest_frequency_cm-1": 199, "optical_frequencies_at_gamma_cm-1": [33, 33, 42, 47, 47, 47, 61, 61, 88, 114, 118, 145, 145, 148, 148, 155, 158, 159, 180, 194, 194], "highest_longitudinal_frequency_at_gamma_cm-1": 195, "frequencies_at_zone_boundary_cm-1": {"q = (0, 0, 1)": [13, 13, 32, 32, 38, 41, 42, 47, 47, 60, 60, 86, 109, 119, 145, 145, 148, 148, 154, 157, 159, 187, 194, 194], "q = (1/2, 1/2, 0)": [21, 22, 25, 25, 26, 30, 35, 48, 49, 65, 72, 87, 116, 119, 141, 142, 148, 151, 163, 165, 166, 168, 194, 194], "q = (1/2, 0, 1/2)": [23, 27, 37, 38, 43, 48, 48, 58, 58, 61, 62, 87, 109, 109, 145, 147, 150, 151, 155, 157, 163, 166, 199, 199]}, "dispersion_cm-1": {"(ζ, 0, 0)": {"ζ = 0": [0, 0, 0, 33, 34, 42, 47, 47, 48, 61, 61, 88, 114, 118, 145, 147, 148, 155, 158, 159, 161, 180, 194, 195], "ζ = 1/4*": [10, 26, 27, 37, 40, 42, 46, 50, 54, 60, 62, 87, 111, 114, 146, 148, 148, 153, 155, 157, 162, 174, 197, 197], "ζ = 1/2*": [23, 27, 37, 40, 41, 47, 48, 59, 59, 61, 61, 87, 109, 109, 145, 147, 150, 152, 154, 157, 163, 165, 199, 199], "ζ = 3/4*": [25, 28, 32, 37, 39, 42, 46, 52, 54, 60, 62, 86, 108, 115, 146, 148, 149, 149, 153, 157, 158, 178, 197, 197], "ζ = 1": [13, 13, 32, 32, 38, 41, 42, 47, 47, 60, 60, 86, 109, 119, 145, 145, 148, 148, 154, 157, 159, 187, 194, 194]}, "(ζ, ζ, 0)": {"ζ = 0": [0, 0, 0, 33, 34, 42, 47, 47, 48, 61, 61, 88, 114, 118, 145, 147, 148, 155, 158, 159, 161, 180, 194, 195], "ζ = 1/8*": [8, 9, 25, 33, 38, 40, 47, 49, 53, 58, 63, 88, 113, 116, 144, 146, 149, 153, 157, 158, 162, 177, 194, 197], "ζ = 1/4*": [16, 19, 30, 34, 36, 42, 49, 50, 50, 62, 66, 87, 112, 114, 143, 144, 150, 154, 156, 159, 164, 172, 195, 199], "ζ = 3/8*": [20, 24, 27, 30, 34, 35, 38, 47, 48, 66, 70, 87, 114, 117, 142, 145, 147, 152, 159, 164, 165, 169, 194, 196], "ζ = 1/2": [21, 22, 25, 25, 26, 30, 35, 48, 49, 65, 72, 87, 116, 119, 141, 142, 148, 151, 163, 165, 166, 168, 194, 194]}, "(0, 0, ζ)": {"ζ = 0": [0, 0, 0, 33, 33, 42, 47, 47, 48, 61, 61, 88, 114, 118, 145, 145, 148, 148, 155, 158, 159, 187, 194, 194], "ζ = 1/4*": [5, 5, 13, 33, 33, 42, 47, 47, 48, 61, 61, 88, 113, 118, 145, 145, 148, 148, 155, 158, 158, 187, 194, 194], "ζ = 1/2*": [9, 9, 25, 32, 32, 40, 47, 47, 47, 60, 60, 87, 111, 118, 145, 145, 148, 148, 154, 158, 159, 187, 194, 194], "ζ = 3/4*": [12, 12, 32, 32, 35, 38, 46, 47, 47, 60, 60, 86, 110, 119, 145, 145, 148, 148, 154, 157, 159, 187, 194, 194], "ζ = 1": [13, 13, 32, 32, 38, 41, 42, 47, 47, 60, 60, 86, 109, 119, 145, 145, 148, 148, 154, 157, 159, 187, 194, 194]}}, "density_of_states": {"bin_width_cm-1": 10, "percent_of_modes": [0, 2, 8, 12, 12, 6, 6, 1, 4, 0, 2, 7, 0, 0, 13, 12, 7, 2, 0, 8]}, "mean_frequency_cm-1": 100, "mean_frequency_by_element_cm-1": {"Au": 74, "In": 108, "Te": 110}, "debye_temperature_of_the_mean_frequency_K": 192, "widest_gap_cm-1": 22, "branch_groups": [{"branches": 11, "range_cm-1": [0, 72], "kinetic_energy_percent": {"Te": 41, "Au": 36, "In": 24}}, {"branches": 1, "range_cm-1": [86, 88], "kinetic_energy_percent": {"Au": 99}}, {"branches": 2, "range_cm-1": [108, 119], "kinetic_energy_percent": {"Te": 97}}, {"branches": 8, "range_cm-1": [141, 187], "kinetic_energy_percent": {"Te": 58, "In": 41}}, {"branches": 2, "range_cm-1": [194, 199], "kinetic_energy_percent": {"Au": 49, "Te": 49}}], "zero_point_energy_meV_per_atom": 18.7, "vibrational_free_energy_meV_per_atom": {"50 K": 16, "100 K": 7, "200 K": -27, "298 K": -72, "600 K": -256, "1000 K": -559}, "vibrational_entropy_J_per_K_mol_atoms": {"50 K": 12.0, "100 K": 24.0, "200 K": 39.4, "298 K": 49.0, "600 K": 66.2, "1000 K": 78.9}, "isochoric_heat_capacity_J_per_K_mol_atoms": {"50 K": 13.8, "100 K": 20.3, "200 K": 23.6, "298 K": 24.3, "600 K": 24.8, "1000 K": 24.9}, "isochoric_specific_heat_at_298_K_J_per_g_K": 0.171, "mean_on_site_force_constant_N_per_m": {"Au": 104, "In": 100, "Te": 114}, "rms_displacement_along_one_axis_at_298_K_Å": {"Au": 0.163, "In": 0.16, "Te": 0.15}, "rms_displacement_along_one_axis_at_0_K_Å": {"Au": 0.044, "In": 0.047, "Te": 0.044}, "rms_displacement_by_axis_at_298_K_Å": {"Au": {"c": 0.155, "perpendicular to c": 0.166}, "In": {"c": 0.179, "perpendicular to c": 0.149}, "Te": {"c": 0.16, "perpendicular to c": 0.146}}}, "structure": {"cell": {"a": 6.231, "c": 13.747}, "sites": [["Au", "4e", 0, 0, 0.1033], ["In", "4d", 0, 0.5, 0.25], ["Te", "8i", 0.2084, 0.2084, 0.3784]], "relaxed_in": "r²SCAN+rVV10", "starting_structure": "a calculated one from the Open Quantum Materials Database"}, "ground_state": {"method": "r²SCAN+rVV10", "program": "dft", "energy_above_hull_meV_per_atom": 8, "magnetic_order": "none"}, "notes_on_the_results": {"notes": ["The zone's boundary is listed only where a wave doubles the cell. The softest mode there has 45% of its kinetic energy on Te, 37% on Au and 18% on In, and moves the atoms mostly perpendicular to c."]}, "run_times": {"this_property": ["r²SCAN+rVV10 single point (8 atoms, 128 k-points): 18 s on 4 vCPUs (AMD EPYC).", "r²SCAN+rVV10 single point, 32 runs: from 11 s (8 atoms, 128 k-points) to 41 s (16 atoms, 64 k-points) on 16 vCPUs (AMD EPYC), summing to 12 min.", "r²SCAN DFPT permittivity and Born charges with their ground state (8 atoms, 75 k-points, further k-points of its own for the field's response): 21 s on 16 vCPUs (AMD EPYC).", "phonopy, phonon spectrum and thermal properties from given force constants (8 atoms): 2 s on 4 vCPUs (Intel Xeon).", "phonopy, phonon density of states from given force constants (8 atoms): 2 s on 4 vCPUs (Intel Xeon).", "phonopy, phonon dispersion from given force constants (8 atoms): 2 s on 4 vCPUs (Intel Xeon).", "Together these used 3.2 vCPU-hours."]}}